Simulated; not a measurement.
{"formula": "Sc2BiSe", "space_group": "R3m", "property": "electric field gradients and quadrupole couplings", "method": {"name": "r²SCAN", "program": "dft", "known_error": "In our tests on 74 crystals, 83 quadrupole couplings of various elements lay typically 10% from the measured ones, and within 25% four times in five, though small ones can be far off."}, "notes": ["The gradients are for atoms at rest. Vzz is the tensor's principal value of largest size. A coupling is the size of eQVzz/h, for the isotope's tabulated quadrupole moment Q (Stone, IAEA, INDC(NDS)-0833, 2021, and for Bi arXiv:2503.19488). A site's number counts its element's sites in the structure's order. The gradients are calculated with harder PAW data than usual, which can change the gradients at elements other than Bi by about a tenth.", "Spin–orbit coupling is left out, which can move the gradients at and beside Bi. In our tests it moved some heavy elements' by next to nothing, and Bi's in Bi₂Se₃ by over half."], "caution": "Some of these results are doubtful; see the notes after them.", "values": {"sites": {"Sc1": {"Vzz_1e21_V_per_m2": -0.56, "asymmetry": 0.0, "isotope": "45Sc", "quadrupole_coupling_size_MHz": 2.96, "highest_NQR_line_MHz": 0.635}, "Sc2": {"Vzz_1e21_V_per_m2": -1.18, "asymmetry": 0.0, "isotope": "45Sc", "quadrupole_coupling_size_MHz": 6.25, "highest_NQR_line_MHz": 1.34}, "Bi": {"Vzz_1e21_V_per_m2": -7.53, "asymmetry": 0.0, "Vzz_axis": "along c", "isotope": "209Bi", "quadrupole_coupling_size_MHz": 76.9, "highest_NQR_line_MHz": 12.8}, "Se": {"Vzz_1e21_V_per_m2": -2.62, "asymmetry": 0.0}}}, "structure": {"cell": {"a": 3.962, "c": 20.939}, "sites": [["Sc", "3a", 0, 0, 0], ["Sc", "3a", 0, 0, 0.1839], ["Bi", "3a", 0, 0, 0.4247], ["Se", "3a", 0, 0, 0.5952]], "relaxed_in": "r²SCAN", "starting_structure": "a calculated one from the Alexandria database"}, "ground_state": {"method": "r²SCAN", "program": "dft", "energy_above_hull_meV_per_atom": 104, "magnetic_order": "none"}, "notes_on_the_results": {"notes": ["By Löwdin's projections, Bi's p orbital along the axis of Vzz holds 1.37 electrons, and the two across it 1.30 each on average. These counts move charge from anions to cations, so they compare only between sites with like neighbours, and to about 0.03 electron. In our tests an imbalance of under 0.2 electron followed the gradient poorly.", "At Sc1, Sc2 and Se, a coarser mesh of k-points may change the gradient by up to a quarter, or by 0.04 × 10²¹ V/m² where it is small."]}, "run_times": {"this_property": ["r²SCAN single point with electric field gradients, 2 runs (4 atoms, 800 eV cutoff): 38 s (4,624 k-points) and 62 s (10,976 k-points) on 16 vCPUs (AMD EPYC).", "r²SCAN single point (4 atoms, 2,704 k-points): 39 s on 4 vCPUs (AMD EPYC).", "Together these used 29 vCPU-minutes."]}}